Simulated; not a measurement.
{"formula": "MoBr6", "space_group": "R-3", "property": "effective masses", "method": {"name": "r²SCAN+rVV10 without spin–orbit coupling or phonons, as the bare bands' conductivity masses, averaged over each edge's carriers at 300 K", "program": "The DFT code and BoltzTraP2 26.3.1", "known_error": "We have no test on crystals of molecules, whose masses depend strongly on the functional, and whose real carriers often hop as small polarons."}, "notes": ["A carrier's mass is the harmonic mean over directions.", "The distance to the next band is the least at one k-point, among the states within 0.1 eV of the edge."], "caution": "The crystal's structure or ground state is in some doubt; see the notes after the results.", "values": {"electron_mass_mₑ": 0.84, "electron_masses_by_direction_mₑ": {"in the ab plane": 0.76, "along c": 1.1}, "electron_density_of_states_mass_mₑ": 1.2, "effective_density_of_conduction_states_at_300_K_per_cm3": 3.4e+19, "conduction_bottom_at": "Γ", "distance_to_the_next_conduction_band_eV": 0.23, "hole_mass_mₑ": 0.55, "hole_masses_by_direction_mₑ": {"in the ab plane": 2.2, "along c": 0.22}, "hole_density_of_states_mass_mₑ": 1.1, "effective_density_of_valence_states_at_300_K_per_cm3": 3e+19, "valence_top_at": "Γ", "distance_to_the_next_valence_band_eV": 0.07}, "structure": {"cell": {"a": 6.327, "c": 17.281}, "sites": [["Mo", "3a", 0, 0, 0], ["Br", "18f", 0.0017, 0.3194, 0.082]], "relaxed_in": "r²SCAN+rVV10", "starting_structure": "a calculated one from the Open Quantum Materials Database"}, "ground_state": {"method": "r²SCAN+rVV10", "program": "dft", "energy_above_hull_meV_per_atom": 2, "magnetic_order": "none"}, "notes_on_the_results": {"notes": ["The remaining notes are on the crystal's structure and ground state.", "In r²SCAN+rVV10, a gap as narrow as this crystal's is often half the real one, or less."]}, "run_times": {"this_property": ["r²SCAN+rVV10 single point with band energies, 2 runs (7 atoms, 5×5×5 k-mesh): 8 s (bands at 3 k-points) and 13 s (bands at 56 k-points) on 4 vCPUs (Intel Xeon).", "r²SCAN+rVV10 single point with band energies, 4 runs (7 atoms, 5×5×5 k-mesh): from 9 s (bands at 296 k-points) to 14 s (bands at 320 k-points) on 16 vCPUs (Intel Xeon), summing to 43 s.", "BoltzTraP2, band interpolation and Boltzmann transport (7 atoms, 7 bands, 582 irreducible k-points): 23 s on 4 vCPUs (AMD EPYC).", "Together these used 14 vCPU-minutes."]}}